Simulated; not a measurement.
{"formula": "CaTiO3", "space_group": "Pnma", "property": "point defect", "of": {"defect": "Li on Ca's site"}, "method": {"name": "r²SCAN supercell at one k-point, searched from several starting structures in PBEsol, corrected for its size, and set against HSE06's band edges", "program": "VASP 6.6.1, with our DFT code for the band edges and the permittivity, and pydefect 0.10.1 for the correction", "known_error": "Twenty-four acceptors' levels were 0.26 eV from measured ones on average, and mostly too deep; formation energies were 0.5 eV off for Schottky and Frenkel pairs, nearly all in halides, and a like calculation of neutral oxygen vacancies was 0.8 eV off."}, "notes": ["Charges from +3 to −1 were calculated, in a supercell of 80 atoms whose images lie 10.7 Å apart. There, at one mean-value k-point, away from Γ, VASP relaxed 13 defect structures with PBEsol, and then, with r²SCAN, the best at each charge that the defect held. A relaxation stops, often at its first step in the second functional, once it is predicted to gain under 4 meV more in the first or 8 meV in the second, and that gain is counted. One that runs out of steps may have up to 50 meV left. The size correction (after Kumagai and Oba) uses a static permittivity taken as over 200. In our DFT code's perturbation theory with r²SCAN a polar vibration is imaginary, at 34i cm⁻¹, so the crystal has no static permittivity of its own, and that vibration is taken as real and very soft.", "Only the nearest neighbours are listed, so longer bonds may be left out. In such a compound of Ti, HSE06's gap may be too wide as well as too narrow, and the levels' depths err with it. The edges' error also passes into the formation energies of charged states, and of those with a shallow or localised carrier.", "The remaining notes are on the crystal's structure and ground state.", "The gap in r²SCAN is typically 20 to 30% too narrow, by our tests."], "caution": "Some of these results are doubtful; see the notes after them.", "structure": {"cell": {"a": 5.451, "b": 7.624, "c": 5.362}, "sites": [["Ca", "4c", 0.042, 0.25, 0.4913], ["Ti", "4a", 0, 0, 0], ["O", "4c", 0.481, 0.25, 0.5768], ["O", "8d", 0.21, 0.5403, 0.7094]], "relaxed_in": "r²SCAN", "starting_structure": "a measured one from the Crystallography Open Database"}, "values": {"host_band_gap_eV": 3.92, "stable_charges": [2, -1], "further_charges_may_be_stable": true, "transition_levels": [{"charges": "+2/-1", "above_valence_band_eV": 0.81, "below_conduction_band_eV": 3.11}], "formation_energy_with_fermi_level_at_valence_band_top_eV": {"+2": 0.3, "+1": 1.19, "-1": 2.75}, "formation_energy_with_fermi_level_in_mid_gap_eV": 0.78, "growth_for_these_energies": {"favours_the_defect": "most", "chemical_potentials_from_elements_at_0_K_eV": {"Li": -3.05, "Ca": -6.1}, "in_equilibrium_with": ["O₂ gas at 1000 K and 1 bar", "solid CaTi₂O₅ (structure by analogy)", "solid Li₂TiO₃ from the Materials Project"]}, "unpaired_electrons": {"+2": 1, "-1": 0}}, "ground_state": {"method": "r²SCAN", "program": "our DFT code", "energy_above_hull_meV_per_atom": 0, "magnetic_order": "none"}, "notes_on_the_results": {"notes": ["By its imaginary polar vibration the perfect crystal would distort at 0 K, and these numbers are for the undistorted form.", "Aligned by the mean electrostatic potential, HSE06's valence-band top lies 0.67 eV below r²SCAN's, and its conduction-band bottom 0.44 eV above r²SCAN's, whose gap is 2.81 eV with the supercell's settings. Unless it is said below, a deep level stays put while those edges move, so its depth changes by that edge's shift.", "The level (+2/−1) takes more than one electron at once (negative U), and there the charge +1 lies 0.07 eV higher and 0 lies 0.29 eV higher with its hole self-trapped (and its self-interaction taken out).", "At a charge of −1, it has 4 O at 2.05 to 2.19 Å, where Ca had 8 O at 2.34 to 2.67 Å (of which 5 O are now 3.08 to 3.34 Å away), and lies 0.9 Å off the site. At a charge of +2, with one unpaired electron and 70% of the atoms' spin on two O, it has 6 O at 2.04 to 2.85 Å, where Ca had 8 O at 2.34 to 2.67 Å (of which 2 O are now 2.83 to 3.04 Å away), and lies 0.5 Å off the site, and one O atom has moved 1.4 Å off its site.", "The following capture's numbers are only for information, and aren't settled, since one of its two states is never stable. At a charge of 0 the defect can capture an electron from the conduction-band bottom, which frees 3.39 eV. The atoms then move, by 1.8 amu^½ Å in mass-weighted distance, and give 0.95 eV to phonons, so the emission peaks at 2.45 eV. Of that relaxation, 0.32 eV is the correction for the cell's size, mostly for the ions' polarisation beyond it. The motion and its forces are only those within the cell. By the forces that set off that motion, the phonons' mean energy is 63 meV, and so the Huang–Rhys factor is 15. That makes the band 0.58 eV wide at half its height in the cold, and 0.63 eV at 300 K. The two states' parabolas cross 1.6 eV up, which is the classical barrier to capture without light. Any error in HSE06's gap passes into these energies. This capture is at the level (0/−1), 0.53 eV above the valence-band top and 3.39 eV below the conduction-band bottom. That isn't among the levels above, since the state at a charge of 0 misses being stable by 0.29 eV where it comes nearest. In that state the hole traps itself. 62% of its orbital is on one O, with 19% in all on three more O nearby. The first O's 2 bonds to Ti, of 1.91 Å, lengthen by 0.13 Å, and its 3 bonds to Ca, of 2.35 to 3.02 Å, change by between −0.07 and +0.08 Å.", "With the Fermi level at the valence-band top, the formation energy is 2.21 eV at a charge of 0. By these runs that charge is never stable.", "O₂ is taken as no richer than at 1000 K and 1 bar, and all else is at 0 K. With the Fermi level less than 1.18 eV below the conduction-band bottom its energy is below zero, so it would form until it had pushed the Fermi level back."]}, "run_times": {"this_property": ["Our DFT code, r²SCAN single point (20 atoms, 36 k-points): 8 s on 4 vCPUs (AMD EPYC).", "Our DFT code, HSE06 single point with band energies (20 atoms, 54 k-points, bands at 3 k-points): 67 s on 16 vCPUs (AMD EPYC).", "Our DFT code, r²SCAN single point with band energies (20 atoms, 96 k-points, bands at 4 k-points): 17 s on 4 vCPUs (AMD EPYC).", "Our DFT code, r²SCAN DFPT Γ-point phonons, permittivity and Born charges with their ground state (20 atoms, 72 k-points, further k-points of its own for the field's response): 75 s on 16 vCPUs (AMD EPYC).", "Our DFT code, r²SCAN DFPT Γ-point phonons with their ground state (20 atoms, 280 k-points): 2.1 min on 16 vCPUs (AMD EPYC).", "pydefect, finite-size charge corrections, 24 runs: 2 to 3 s each on 4 vCPUs, summing to 54 s.", "Its runs, timed or not, include those on the perfect crystal, and any on an element, but not those behind its hull of competing phases."]}}